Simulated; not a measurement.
{"material": "amorphous Si₆₄Sr₂₉Al₇ oxide", "nominal_atomic_percent": {"Al": 2.62, "O": 62.62, "Si": 23.93, "Sr": 10.84}, "how_its_cells_were_made": "The learned potential PET-MAD-S 1.6 cooled 6 melts of about 99 atoms (starting temperature 3400 to 4200 K) at 75 to 93 K/ps, with its pressure corrected to DFT's, to 45% of their starting temperature, and then to 300 K in a few ps. VASP, in r²SCAN+rVV10 without spin, then relaxed each glass's atoms and volume at 0 K. Springs kept the hot anions from pairing. So fast a quench leaves more disorder than a real glass has, and the composition may really crystallise or unmix.", "cells": 6, "density": {"method": "The volume that VASP's r²SCAN+rVV10 gave after the learned potential's quench.", "known_error": "It was 4% from the measured density (root mean square) in 45 oxide glasses and dense films.", "g_per_cm3": 3.06}, "thermal_conductivity": {"method": "Calculated by the harmonic theory of Allen and Feldman, in r²SCAN+rVV10 without spin, by our plane-wave PAW DFT code. That relaxed each cell's atoms again at its volume, to 0.003 eV/Å, and found its force constants by perturbation theory, at 500 eV and Γ. They were interpolated to 4×4×4 wavevectors, with the long-ranged forces of the Born charges. A mode's diffusivity sums its couplings to the others by the heat flux, and we gave that sum's delta function a Gaussian's standard deviation of 1.3 to 1.4 meV, which is four spacings of the lower half of the modes. The modes have Bose–Einstein statistics, and the structure is frozen at every temperature. Anharmonicity, the long free paths of sound waves, any electrons' heat and a film's interfaces are left out.", "known_error": "It usually reads low, and it failed its check on films. For about 55 bulk oxide glasses at room temperature, it gave a median 0.8 of the measured value, and 0.65 to 1.1 for eight in ten. About a quarter of those were measured as diffusivities, which we multiplied by our own heat capacities. For 19 oxide and nitride films the median was 0.8 too, but that range was 0.5 to 1.6, and it predicted the changes between one laboratory's films no better than assuming none. In–Zn and In–Ga–Zn oxides read 0.45 to 0.75, and no oxide of Hf or Zr could be checked. Other temperatures are nearly unchecked, and the cold values can be much lower still, as Si₃N₄'s was at 100 K.", "numerical_tests": "In tests on three to fourteen oxide cells each, other k-points, a higher cutoff or HSE06 moved the value at 300 K by under 2%. Twice the atoms moved Al₂O₃'s by 2%, and SiO₂'s by −1 ± 8%. VASP's force constants, with our own sum, agreed within 3% in two cells.", "cautions": ["Some of these results are doubtful; see the notes after them."], "at_300_k_w_per_m_k": 0.705, "its_standard_error_over_the_cells": 0.02, "by_cell_at_300_k_w_per_m_k": {"1": 0.713, "2": 0.656, "3": 0.725, "4": 0.705, "5": 0.671, "6": 0.762}, "thermal_diffusivity_at_300_k_mm2_per_s": 0.382, "by_temperature_w_per_m_k": {"100 K": 0.388, "150 K": 0.512, "200 K": 0.597, "250 K": 0.659, "300 K": 0.705, "400 K": 0.77, "500 K": 0.811, "600 K": 0.837}, "notes_on_the_results": {"cautions": ["In cell 6, some interpolated modes away from Γ are imaginary, and are left out."]}}, "minimum_thermal_conductivity": {"method": "Cahill and Pohl's formula, for comparison, with the speeds of sound from Voigt's averages of VASP's r²SCAN+rVV10 elastic constants. For those a learned potential proposed how the ions follow a strain.", "known_error": "For about 75 oxides and nitrides, the value at 300 K was a median 1.0 times the measured one, and 0.7 to 1.6 for eight in ten. Such cells' Young's moduli average about a fifth under the measured ones, so the speeds are probably a tenth low.", "longitudinal_and_transverse_speeds_km_per_s": [5.1, 2.87], "at_300_k_w_per_m_k": 0.91, "at_high_temperature_w_per_m_k": 1.0}, "thermodynamics": {"method": "Our harmonic sums over the same r²SCAN+rVV10 modes of our DFT code, at constant volume.", "known_error": "They weren't checked against measurements. They leave out anharmonicity, expansion, the glass transition and the configurational entropy.", "heat_capacity_j_per_g_k": {"100 K": 0.253, "150 K": 0.37, "200 K": 0.464, "250 K": 0.541, "300 K": 0.604, "400 K": 0.697, "500 K": 0.759, "600 K": 0.801}, "vibrational_entropy_at_300_k_j_per_k_and_mole_of_atoms": 17.4, "zero_point_energy_mev_per_atom": 90.8}, "vibrations": {"method": "Our sums over the same harmonic r²SCAN+rVV10 modes and Allen–Feldman diffusivities of our DFT code, with the cells pooled. A participation ratio is 1 where all atoms share a mode's energy equally.", "known_error": "They weren't checked against measurements. In four cells of various glasses, VASP's wavenumbers agreed within about 5 cm⁻¹ (root mean square). So small a cell describes the lowest band poorly, and overstates a localised mode's participation ratio.", "columns": ["per cent of the modes", "their mean diffusivity in mm²/s", "per cent of the conductivity at 300 K", "their mean participation ratio at Γ", "per cent of the infrared intensity at Γ, by the Born charges of every cell"], "by_wavenumber_per_cm": {"0 to 100": [9.4, 0.653, 24.4, 0.22, 0.8], "100 to 200": [15.7, 0.486, 29.3, 0.37, 3.1], "200 to 300": [12.5, 0.365, 16.3, 0.44, 2.7], "300 to 400": [12.0, 0.313, 12.0, 0.41, 4.8], "400 to 500": [11.7, 0.281, 9.2, 0.43, 11.4], "500 to 600": [5.6, 0.197, 2.6, 0.34, 3.4], "600 to 700": [5.1, 0.213, 2.0, 0.3, 3.8], "700 to 800": [5.7, 0.157, 1.4, 0.23, 5.1], "800 to 900": [2.6, 0.062, 0.2, 0.1, 5.9], "900 to 1000": [6.7, 0.138, 0.8, 0.16, 27.9], "1000 to 1100": [8.8, 0.213, 1.3, 0.2, 21.7], "1100 to 1200": [3.9, 0.234, 0.5, 0.13, 8.8], "1200 to 1300": [0.3, 0.107, 0.0, 0.03, 0.5]}}, "dielectric_response": {"method": "Perturbation theory in r²SCAN+rVV10 by our DFT code, on a shifted 2×2×2 mesh, with the ions' part from the harmonic modes at Γ. One soft mode can dominate that part in a cell, so these are medians over every cell.", "known_error": "These weren't themselves checked against measurements. In 356 oxide cells both constants were a median 2% above those of a method in VASP, whose static constant erred by about 25% against measured oxides. That one was 1.6 to 1.8 times too high for five of nine films with much La or Zr, and only 0.4 to 0.6 of the four highest measured constants, those of Nb₂O₅, SrTa₂O₆, LaLuO₃ and a bismuth borate.", "electronic_dielectric_constant": 2.46, "static_dielectric_constant": 6.81, "mean_born_charges_e": {"Al": 2.69, "O": -1.71, "Si": 3.09, "Sr": 2.42}}, "run_times": ["r²SCAN+rVV10 relaxation, perturbation theory with a field and Allen–Feldman sums in our DFT code, 6 runs (99 atoms): 426 to 539 s each on 16 vCPUs (AMD EPYC)."]}